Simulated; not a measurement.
{"series": "Wurtzites with 4 La on cation sites, in a cell of 48 formula units, as a film at -3% strain", "what_changes": "the host", "about": "These values are gathered from the members' own records, and the series may have further members that aren't given here. A pair of members is compared in the methods that have both. The methods disagree on it if two put it in opposite orders, each by more than any stated margin, and it's otherwise too close to tell if one is within that margin. Signs are counted likewise. A percentage is null where the mean size is within the margin. Agreement between methods doesn't show that they're right.", "quantities": [{"quantity": "the wurtzite phase's gap, in eV", "methods_and_checks": ["DFT, from structures that the learned potential PET-MAD proposed. Each semilocal functional has its own relaxations, and any other method is a single point on those of r²SCAN+rVV10. A film is a bulk cell, strained from its own composition's stress-free wurtzite phase. The gap counts a defect's level. The nearest checks against measurements follow. The HSE06 gap, against AlScN, AlBN, AlYN and ZnMgO films: 12% off on 13 values (mark 10%); the changes are 39% off; 7 of 8 go the right way. This missed our marks."], "members": [{"member": "AlN", "r²SCAN+rVV10": 3.44, "r²SCAN": 3.47, "PBEsol": 2.8, "LDA": 2.93, "HSE06": 4.3}, {"member": "GaN", "r²SCAN+rVV10": 1.97, "r²SCAN": 1.98, "PBEsol": 1.52, "LDA": 1.69, "HSE06": 2.9}, {"member": "Al0.75Sc0.25N", "r²SCAN+rVV10": 2.98, "r²SCAN": 3.02, "PBEsol": 2.6, "LDA": 2.54, "HSE06": 3.84}, {"member": "Al0.67Sc0.33N", "r²SCAN+rVV10": 2.98, "r²SCAN": 3.0, "PBEsol": 2.6, "LDA": 2.57, "HSE06": 3.82}], "agreement": {"margin": 0.03, "all methods": {"on_each_member's_sign": {"agree": 4, "disagree": 0}, "on_each_pair's_order": {"agree": 5, "disagree": 0, "too_close_to_tell": 1}}, "r²SCAN against r²SCAN+rVV10": {"on_each_member's_sign": {"agree": 4, "disagree": 0}, "on_each_pair's_order": {"agree": 5, "disagree": 0, "too_close_to_tell": 1}, "mean_difference": 0.025, "mean_absolute_difference_as_percent_of_the_mean_size": 0.9, "mean_absolute_difference_in_changes_between_members_as_percent_of_their_mean_size": 2.3}, "PBEsol against r²SCAN+rVV10": {"on_each_member's_sign": {"agree": 4, "disagree": 0}, "on_each_pair's_order": {"agree": 5, "disagree": 0, "too_close_to_tell": 1}, "mean_difference": -0.462, "mean_absolute_difference_as_percent_of_the_mean_size": 16.3, "mean_absolute_difference_in_changes_between_members_as_percent_of_their_mean_size": 19.3}, "LDA against r²SCAN+rVV10": {"on_each_member's_sign": {"agree": 4, "disagree": 0}, "on_each_pair's_order": {"agree": 5, "disagree": 0, "too_close_to_tell": 1}, "mean_difference": -0.41, "mean_absolute_difference_as_percent_of_the_mean_size": 14.4, "mean_absolute_difference_in_changes_between_members_as_percent_of_their_mean_size": 16.3}, "HSE06 against r²SCAN+rVV10": {"on_each_member's_sign": {"agree": 4, "disagree": 0}, "on_each_pair's_order": {"agree": 5, "disagree": 0, "too_close_to_tell": 1}, "mean_difference": 0.872, "mean_absolute_difference_as_percent_of_the_mean_size": 30.7, "mean_absolute_difference_in_changes_between_members_as_percent_of_their_mean_size": 6.1}}}, {"quantity": "the barrier to uniform reversal by the layered hexagonal structure, in meV per formula unit", "methods_and_checks": ["DFT, from structures that the learned potential PET-MAD proposed. Each semilocal functional has its own relaxations, and any other method is a single point on those of r²SCAN+rVV10. A film is a bulk cell, strained from its own composition's stress-free wurtzite phase. A barrier is its top over the starting state, so it leaves out the larger climb from any lower structure on the way. Barriers have no measured values. The nearest checks against measurements follow, for r²SCAN+rVV10. The steepest slope of a uniform reversal's energy against its polarisation, in stress-free cells, against alloy films' coercive fields: 4.0 times as large on 9 values (mark 50%). This missed our marks. In clamped AlScN it's 6 times. Films switch by nuclei and moving walls. That slope's relative changes, against those of coercive fields: the changes are 39% off; 12 of 14 go the right way. This met our marks."], "members": [{"member": "AlN", "note": "Its own record lists a doubt. In r²SCAN the band by the layered hexagonal structure settled on another way than in r²SCAN+rVV10, so its top (544.2 meV per formula unit) isn't counted as this route's barrier.", "r²SCAN+rVV10": 581.7, "PBEsol": 561.2, "LDA": 581.5, "HSE06": 574.5}, {"member": "GaN", "r²SCAN+rVV10": 560.3, "r²SCAN": 531.0, "PBEsol": 528.9, "LDA": 561.6, "HSE06": 536.6}, {"member": "Al0.75Sc0.25N", "note": "Its own record lists a doubt. In LDA the band by the layered hexagonal structure settled on another way than in r²SCAN+rVV10, so its top (455.2 meV per formula unit) isn't counted as this route's barrier.", "r²SCAN+rVV10": 466.9, "r²SCAN": 459.7, "PBEsol": 442.6, "HSE06": 463.1}, {"member": "Al0.67Sc0.33N", "r²SCAN+rVV10": 457.6, "r²SCAN": 449.3, "PBEsol": 432.7, "LDA": 445.6, "HSE06": 453.0}], "agreement": {"margin": 2.0, "all methods": {"on_each_member's_sign": {"agree": 4, "disagree": 0}, "on_each_pair's_order": {"agree": 6, "disagree": 0}}, "PBEsol against r²SCAN+rVV10": {"on_each_member's_sign": {"agree": 4, "disagree": 0}, "on_each_pair's_order": {"agree": 6, "disagree": 0}, "mean_difference": -25.3, "mean_absolute_difference_as_percent_of_the_mean_size": 4.9, "mean_absolute_difference_in_changes_between_members_as_percent_of_their_mean_size": 7.2}, "HSE06 against r²SCAN+rVV10": {"on_each_member's_sign": {"agree": 4, "disagree": 0}, "on_each_pair's_order": {"agree": 6, "disagree": 0}, "mean_difference": -9.82, "mean_absolute_difference_as_percent_of_the_mean_size": 1.9, "mean_absolute_difference_in_changes_between_members_as_percent_of_their_mean_size": 13.4}, "LDA against r²SCAN+rVV10": {"on_each_member's_sign": {"agree": 3, "disagree": 0}, "on_each_pair's_order": {"agree": 3, "disagree": 0}, "mean_difference": -3.63, "mean_absolute_difference_as_percent_of_the_mean_size": 0.8, "mean_absolute_difference_in_changes_between_members_as_percent_of_their_mean_size": 10.7}, "r²SCAN against r²SCAN+rVV10": {"on_each_member's_sign": {"agree": 3, "disagree": 0}, "on_each_pair's_order": {"agree": 3, "disagree": 0}, "mean_difference": -14.9, "mean_absolute_difference_as_percent_of_the_mean_size": 3.0, "mean_absolute_difference_in_changes_between_members_as_percent_of_their_mean_size": 21.5}}}, {"quantity": "the barrier on the lowest free path found, in meV per formula unit", "methods_and_checks": ["DFT, from structures that the learned potential PET-MAD proposed. Each semilocal functional has its own relaxations, and any other method is a single point on those of r²SCAN+rVV10. A film is a bulk cell, strained from its own composition's stress-free wurtzite phase. A barrier is its top over the starting state, so it leaves out the larger climb from any lower structure on the way. On a free path the rows of atoms needn't reverse in step, so its barrier depends on the cell's size. The main method is r²SCAN+rVV10. The other methods have only the saddle that is highest in the main one. Barriers have no measured values. The nearest checks against measurements follow, for r²SCAN+rVV10. The steepest slope of a uniform reversal's energy against its polarisation, in stress-free cells, against alloy films' coercive fields: 4.0 times as large on 9 values (mark 50%). This missed our marks. In clamped AlScN it's 6 times. Films switch by nuclei and moving walls. That slope's relative changes, against those of coercive fields: the changes are 39% off; 12 of 14 go the right way. This met our marks."], "members": [{"member": "AlN", "r²SCAN+rVV10": 58.5, "r²SCAN": 52.0, "PBEsol": 61.2, "LDA": 64.6, "HSE06": 52.3}, {"member": "GaN", "r²SCAN+rVV10": 94.4, "r²SCAN": 86.8, "PBEsol": 88.3, "LDA": 95.8, "HSE06": 83.2}, {"member": "Al0.75Sc0.25N", "r²SCAN+rVV10": 58.7, "r²SCAN": 54.5, "PBEsol": 57.2, "LDA": 60.2, "HSE06": 53.4}, {"member": "Al0.67Sc0.33N", "r²SCAN+rVV10": 54.7, "r²SCAN": 50.2, "PBEsol": 53.2, "LDA": 56.6, "HSE06": 48.5}], "agreement": {"margin": 2.0, "all methods": {"on_each_member's_sign": {"agree": 4, "disagree": 0}, "on_each_pair's_order": {"agree": 4, "disagree": 1, "too_close_to_tell": 1}}, "r²SCAN against r²SCAN+rVV10": {"on_each_member's_sign": {"agree": 4, "disagree": 0}, "on_each_pair's_order": {"agree": 4, "disagree": 0, "too_close_to_tell": 2}, "mean_difference": -5.7, "mean_absolute_difference_as_percent_of_the_mean_size": 8.6, "mean_absolute_difference_in_changes_between_members_as_percent_of_their_mean_size": 10.2}, "PBEsol against r²SCAN+rVV10": {"on_each_member's_sign": {"agree": 4, "disagree": 0}, "on_each_pair's_order": {"agree": 5, "disagree": 0, "too_close_to_tell": 1}, "mean_difference": -1.6, "mean_absolute_difference_as_percent_of_the_mean_size": 4.4, "mean_absolute_difference_in_changes_between_members_as_percent_of_their_mean_size": 22.1}, "LDA against r²SCAN+rVV10": {"on_each_member's_sign": {"agree": 4, "disagree": 0}, "on_each_pair's_order": {"agree": 5, "disagree": 0, "too_close_to_tell": 1}, "mean_difference": 2.72, "mean_absolute_difference_as_percent_of_the_mean_size": 4.1, "mean_absolute_difference_in_changes_between_members_as_percent_of_their_mean_size": 12.2}, "HSE06 against r²SCAN+rVV10": {"on_each_member's_sign": {"agree": 4, "disagree": 0}, "on_each_pair's_order": {"agree": 5, "disagree": 0, "too_close_to_tell": 1}, "mean_difference": -7.23, "mean_absolute_difference_as_percent_of_the_mean_size": 10.9, "mean_absolute_difference_in_changes_between_members_as_percent_of_their_mean_size": 14.8}}}, {"quantity": "the polarisation that reverses by the layered hexagonal structure, in μC/cm²", "methods_and_checks": ["DFT, from structures that the learned potential PET-MAD proposed. Each semilocal functional has its own relaxations, and any other method is a single point on those of r²SCAN+rVV10. A film is a bulk cell, strained from its own composition's stress-free wurtzite phase. The nearest checks against measurements follow, for r²SCAN+rVV10. The polarisation, against the remanent one of AlScN, AlBN, AlYN, AlGdN, GaScN and ZnMgO films: 7% off on 15 values (mark 10%); the changes are 37% off; 6 of 6 go the right way. This met our marks."], "members": [{"member": "AlN", "r²SCAN+rVV10": 141.9, "r²SCAN": 141.3, "PBEsol": 141.2, "LDA": 143.7}, {"member": "GaN", "r²SCAN+rVV10": 139.8, "r²SCAN": 138.7, "PBEsol": 139.3, "LDA": 142.5}, {"member": "Al0.75Sc0.25N", "r²SCAN+rVV10": 127.1, "r²SCAN": 126.9, "PBEsol": 126.3, "LDA": 128.1}, {"member": "Al0.67Sc0.33N", "r²SCAN+rVV10": 121.8, "r²SCAN": 121.6, "PBEsol": 120.9, "LDA": 122.4}], "agreement": {"margin": 0.3, "all methods": {"on_each_member's_sign": {"agree": 4, "disagree": 0}, "on_each_pair's_order": {"agree": 6, "disagree": 0}}, "r²SCAN against r²SCAN+rVV10": {"on_each_member's_sign": {"agree": 4, "disagree": 0}, "on_each_pair's_order": {"agree": 6, "disagree": 0}, "mean_difference": -0.525, "mean_absolute_difference_as_percent_of_the_mean_size": 0.4, "mean_absolute_difference_in_changes_between_members_as_percent_of_their_mean_size": 4.2}, "PBEsol against r²SCAN+rVV10": {"on_each_member's_sign": {"agree": 4, "disagree": 0}, "on_each_pair's_order": {"agree": 6, "disagree": 0}, "mean_difference": -0.725, "mean_absolute_difference_as_percent_of_the_mean_size": 0.5, "mean_absolute_difference_in_changes_between_members_as_percent_of_their_mean_size": 1.8}, "LDA against r²SCAN+rVV10": {"on_each_member's_sign": {"agree": 4, "disagree": 0}, "on_each_pair's_order": {"agree": 6, "disagree": 0}, "mean_difference": 1.52, "mean_absolute_difference_as_percent_of_the_mean_size": 1.1, "mean_absolute_difference_in_changes_between_members_as_percent_of_their_mean_size": 9.7}}}]}